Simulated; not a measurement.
{"formula": "Cr3C", "space_group": "Pnma", "property": "phonon-limited electrical resistivity", "method": {"name": "An attempt at harmonic phonons and their coupling to each spin's electrons by linear response in PBEsol, without spin–orbit coupling", "program": "dft", "known_error": "It leaves out magnons and disorder of the spins, and in our tests it gave 0.24 to 0.79 times the measured resistivities of seven magnets that are ordered at 300 K, and Fe's current a polarisation of 21%, against 77% measured in a film (arXiv:2412.20531)."}, "notes": ["It's in PBEsol since we don't run r²SCAN's linear response on magnets.", "The remaining notes are on the crystal's structure and ground state.", "r²SCAN puts the magnetic metals Cr, Fe and Co too low in energy beside many of their compounds, so one that has been made can seem unstable, most of all where that element is among its competing phases.", "r²SCAN can give a metal moments that are too large, or that the real one lacks, and can choose the wrong order."], "structure": {"cell": {"a": 5.195, "b": 6.581, "c": 4.56}, "sites": [["Cr", "4c", 0.0272, 0.25, 0.1538], ["Cr", "8d", 0.1764, 0.0571, 0.6594], ["C", "4c", 0.3744, 0.25, 0.9326]], "relaxed_in": "r²SCAN", "starting_structure": "a calculated one from the Materials Project"}, "values": {"resistivity_300K_microohm_cm": null}, "ground_state": {"method": "r²SCAN", "program": "dft", "energy_above_hull_meV_per_atom": 113, "magnetic_order": "ferrimagnetic"}, "notes_on_the_results": {"notes": ["No value is given. PBEsol loses its moments, so the response would be of another state than the ground state's. Either state may be the real one."]}, "run_times": {"this_property": ["PBEsol single point, 2 runs (16 atoms): 9 s (72 k-points, spin-polarised) and 19 s (560 k-points) on 4 vCPUs (Intel Xeon).", "PBEsol single point (16 atoms, 560 k-points, spin-polarised): 57 s on 16 vCPUs (Intel Xeon).", "PBEsol relaxation (16 atoms, 240 k-points, 7 steps): 10 s on 16 vCPUs (Intel Xeon).", "Together these used 20 vCPU-minutes."]}}